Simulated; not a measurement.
{"formula": "YbAuBi", "space_group": "P6_3mc", "property": "Mössbauer parameters", "of": {"nucleus": "197Au"}, "method": {"name": "r²SCAN+rVV10", "program": "dft", "known_error": "Those of linear gold(I) were 11 to 38% too small, and those of square-planar gold(III) up to 1.9 mm/s off, most of all where the measured one is near zero."}, "notes": ["Spin–orbit coupling is left out, which can move the gradients at and beside Yb, Au and Bi. In our tests it moved some heavy elements' by next to nothing, and Bi's in Bi₂Se₃ by over half.", "The line was fitted to shifts from −1.47 to +2.45 mm/s, so one outside that range may be further off.", "The remaining notes are on the crystal's structure and ground state.", "A real form can lie above another if it is made at high pressure or temperature. DFT can also misrank two forms, as r²SCAN puts rutile above anatase, and hcp Co above bcc.", "r²SCAN binds trivalent Yb too weakly, by about 0.6 eV for each Yb atom beyond its usual error, and divalent YbCl₂ by 0.4, in our tests against measurement."], "caution": "The crystal's structure or ground state is in some doubt; see the notes after the results.", "values": {"sites": {"Au": {"isomer_shift_mm_per_s": null, "quadrupole_splitting_mm_per_s": 0.26, "Vzz_1e21_V_per_m2": 2.48, "asymmetry": 0, "Vzz_axis": "along c (towards a neighbouring Bi)"}}}, "structure": {"cell": {"a": 4.769, "c": 7.71}, "sites": [["Yb", "2a", 0, 0, 0], ["Au", "2b", "1/3", "2/3", 0.1679], ["Bi", "2b", "1/3", "2/3", 0.7754]], "relaxed_in": "r²SCAN+rVV10", "starting_structure": "a calculated one from the Materials Project"}, "ground_state": {"method": "r²SCAN+rVV10", "program": "dft", "energy_above_hull_meV_per_atom": 56, "magnetic_order": "none"}, "notes_on_the_results": {"notes": ["The parameters are for atoms at rest. Velocities are for the γ ray of 77.3 keV. The splitting has the sign of eQVzz, for the ground level's tabulated quadrupole moment Q of +547 mb (Stone, IAEA, INDC(NDS)-0833, 2021).", "At Au the isomer shift comes out as +2.89 mm/s.", "By Löwdin's projections in the DFT code, Au's d orbitals hold 9.66 electrons, and dxy + dx²−y² − (dxz + dyz)/2 − dz² is −0.05, with z along the axis of Vzz. These counts move charge from anions to cations, so they compare only between sites with like neighbours, and to about 0.03 electron. A positive imbalance makes Vzz more positive, but uneven p orbitals, which aren't counted, often outweigh it.", "The isomer shift is against a source in Pt, from the density at the nucleus by a straight line that is fitted to the measured shifts of 12 sites. It misses those by nearly a fifth of their range, so the shift isn't given as a value.", "The remaining notes are on the crystal's structure and ground state.", "The crystal lies 56 meV per atom above another structure of this formula, one from our own calculations in space group F-43m.", "r²SCAN puts ytterbium's filled 4f states too high, which often closes a gap. In that functional the crystal's electrons nearly fill whole bands, so the real one may well be a semiconductor.", "Spin–orbit coupling takes the ground state's density of states at the Fermi level from 0.25 to 0.41 per eV per atom."]}, "run_times": {"this_property": ["r²SCAN+rVV10 single point with electric field gradients (6 atoms, 3,179 k-points): 68 s on 4 vCPUs (Intel Xeon).", "r²SCAN+rVV10 single point with electric field gradients on a coarser k-mesh as a check (6 atoms, 1,764 k-points): 83 s on 4 vCPUs (Intel Xeon).", "r²SCAN+rVV10 single point (6 atoms, 847 k-points): 47 s on 4 vCPUs (AMD EPYC).", "Together these used 13 vCPU-minutes."]}}